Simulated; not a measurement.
{"formula": "Gd3Fe5O12", "space_group": "Ia-3d", "property": "electric field gradients and quadrupole couplings", "method": {"name": "r²SCAN+U (U = 2.5 eV on Fe)", "program": "dft", "known_error": "In our tests on 74 crystals, none a known magnet or with a U, 83 quadrupole couplings lay typically 10% from the measured ones, but small ones can be far off, and in four salts with nearly degenerate d orbitals Fe's Mössbauer splittings were mostly 1.6 to 3 times too large."}, "notes": ["The gradients are for atoms at rest. Vzz is the tensor's principal value of largest size. A coupling is the size of eQVzz/h, for the isotope's tabulated quadrupole moment Q (Stone, IAEA, INDC(NDS)-0833, 2021). A site's number counts its element's sites in the structure's order.", "Spin–orbit coupling is left out, which can move the gradients at and beside Gd. In our tests it moved some heavy elements' by next to nothing, and Bi's in Bi₂Se₃ by over half.", "The gradient at Gd is less sure than the known error says: in our tests on three metals, Gd's was 0.4 to 1.6 times the measured one.", "The gradients are those of the magnetic state, whose order, uneven filling of the orbitals or slight distortion can give a site a gradient or an asymmetry that the structure's symmetry forbids. Where it makes a site's atoms differ, the largest is given. An NQR line leaves out the hyperfine field of that order, which would split it.", "The remaining notes are on the crystal's structure and ground state.", "In our tests on oxides, the gap in r²SCAN with a U missed measured ones by 0.5 eV on average, and was about as often too wide as too narrow.", "r²SCAN+U can choose the wrong magnetic order, or give one to a crystal that really has none."], "caution": "Some of these results are doubtful; see the notes after them.", "values": {"sites": {"Gd": {"Vzz_1e21_V_per_m2": 7.78, "asymmetry": 0.83, "isotope": "155Gd", "quadrupole_coupling_size_MHz": 239, "highest_NQR_line_MHz": 132}, "Fe1": {"Vzz_1e21_V_per_m2": -2.05, "asymmetry": 0.0}, "Fe2": {"Vzz_1e21_V_per_m2": -4.98, "asymmetry": 0.0}, "O": {"Vzz_1e21_V_per_m2": 3.22, "asymmetry": 0.69, "Vzz_axis": "at 25° to its shortest bond (to Fe)", "isotope": "17O", "quadrupole_coupling_size_MHz": 1.99, "highest_NQR_line_MHz": 0.555}}}, "structure": {"cell": {"a": 12.48}, "sites": [["Gd", "24c", 0.125, 0, 0.25], ["Fe", "16a", 0, 0, 0], ["Fe", "24d", 0.375, 0, 0.25], ["O", "96h", 0.0278, 0.0556, 0.65]], "relaxed_in": "r²SCAN+U (U = 2.5 eV on Fe)", "starting_structure": "a measured one from the Crystallography Open Database"}, "ground_state": {"method": "r²SCAN+U", "program": "dft", "energy_above_hull_meV_per_atom": 0, "magnetic_order": "ferrimagnetic"}, "notes_on_the_results": {"notes": ["By Löwdin's projections, O's p orbital along the axis of Vzz holds 1.67 electrons, and the two across it 1.73 each on average. These counts move charge from anions to cations, so they compare only between sites with like neighbours, and to about 0.03 electron. In our tests an imbalance of under 0.2 electron followed the gradient poorly.", "Where the asymmetry is near 1, Vzz's sign and axis say little."]}, "run_times": {"this_property": ["r²SCAN+U single point with electric field gradients (80 atoms, 4×4×4 k-mesh, spin-polarised): 3.8 min on 16 vCPUs (Intel Xeon).", "r²SCAN+U single point (80 atoms, 4×4×4 k-mesh, spin-polarised): 5.4 min on 16 vCPUs (Intel Xeon).", "Together these used 2.4 vCPU-hours."]}}